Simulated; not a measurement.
{"material": "amorphous Zr₀.₈Ca₀.₂O₁.₈ on 4H-SiC", "family": "amorphous insulators on GaN and silicon carbide", "design": {"channel": "4H-SiC", "host": "Zr", "guest": "Ca", "share": 0.2, "nitrogen": 0}, "what": "one cell of amorphous Zr₀.₈Ca₀.₂O₁.₈", "formula": "Ca7Zr28O63", "method": "Quenched from the melt with the learned potential PET-MAD, which also gave the vibrations, and relaxed with its cell in r²SCAN (our DFT code). The gap with vibrations is from one snapshot, so its difference from the gap at rest is noisy. A gap is at Γ. It passes over one filled level for every 20 anions, and up to as many empty ones that are spread over fewer than ten atoms. The optical permittivity is from r²SCAN in VASP.", "check_against_measurements": {"summary": "Barriers for holes were compared with 18 photoemission values from three groups, mostly of simple oxides on GaN. A change of insulator within one group's values was 0.63 eV off, against 1.03 eV for predicting no change, but among the metal oxides alone it was hardly better than predicting no change. Barriers for electrons failed the same check (1.6 eV off, no better than no change), and oxynitrides, the interface's own dipole and the other properties are unchecked.", "properties": {"barrier for holes": {"bar": "missed, with an error in a change of 0.63 eV, where 0.5 was allowed and predicting no change gives 1.03", "least_change_taken_as_resolved": "0.65 eV"}}, "failed": {"barrier for electrons": "an error in a change of 1.63 eV, against a bar of 0.50 and 1.60 for predicting no change"}}, "known_limit": "Against 12 measured cases on GaN and SiC, ten of this method's conduction edges were within about 0.8 eV, as often high as low. MgO's was about 3 eV too low, and that of an oxide of Al and Ti 1.5 eV too high. So a change in the barrier for electrons between insulators was no better than predicting none.", "caveats": ["By our own rule, a cell is partly crystallised if its cations' strongest Bragg peak is over half a perfect crystal's. Glassy ones have 0.15 to 0.4 of it, and some lie between.", "The hybrid's gaps of these glasses can miss those of real films by about 2 eV either way. Silica's is 9.9 eV against a measured 8.9 (Afanas'ev and Stesmans, 2000), and MgO's barriers on GaN are 2.3 eV for holes and 0.1 for electrons, against a measured 1.2 and 2.8 (Supardan and colleagues, 2019)."], "quench_ps": 13.8, "partly_crystallised": false, "density_g_cm3": 4.836, "optical_permittivity_zz": 4.131, "gap_ev": {"r2scan": 4.251, "hse06": 5.32, "dielectric_dependent_pbe0": 6.008, "dielectric_dependent_pbe0_with_vibrations": 5.762}, "cations": {"Ca": {"anions_around": 6.429, "median_bond_angstrom": 2.392}, "Zr": {"anions_around": 6.321, "median_bond_angstrom": 2.127}}, "largest_force_left_ev_angstrom": 0.042, "structure_from_learned_potential": {"lattice_angstrom": [[10.981, 0.0, 0.0], [0.0, 10.981, 0.0], [0.0, 0.0, 10.981]], "sites_fractional": [["O", 0.4787, 0.8756, 0.3042], ["Zr", 0.5175, 0.2224, 0.88], ["O", 0.1605, 0.5992, 0.3118], ["O", 0.2833, 0.7797, 0.5091], ["Zr", 0.8129, 0.783, 0.1737], ["Zr", 0.0427, 0.6412, 0.6465], ["O", 0.6009, 0.4326, 0.1544], ["Zr", 0.2694, 0.4563, 0.7123], ["O", 0.2562, 0.549, 0.0278], ["O", 0.9473, 0.4916, 0.7775], ["Zr", 0.8161, 0.4327, 0.643], ["O", 0.3862, 0.0806, 0.9213], ["O", 0.0558, 0.6802, 0.9605], ["O", 0.8329, 0.9386, 0.5621], ["O", 0.3814, 0.0917, 0.4534], ["Zr", 0.4423, 0.7213, 0.5896], ["Zr", 0.8827, 0.6019, 0.9248], ["Zr", 0.9947, 0.3171, 0.873], ["O", 0.1909, 0.752, 0.1406], ["Zr", 0.2048, 0.0512, 0.8608], ["O", 0.9407, 0.2512, 0.719], ["O", 0.4877, 0.5792, 0.9273], ["Zr", 0.4901, 0.2814, 0.2281], ["Ca", 0.2414, 0.3098, 0.0437], ["O", 0.2907, 0.8707, 0.789], ["O", 0.1052, 0.1771, 0.9393], ["O", 0.9007, 0.1143, 0.3585], ["O", 0.9006, 0.5734, 0.5547], ["O", 0.4171, 0.8103, 0.9742], ["Zr", 0.2434, 0.0987, 0.3329], ["O", 0.4263, 0.919, 0.6153], ["O", 0.1191, 0.0363, 0.4905], ["Ca", 0.1151, 0.2248, 0.5863], ["O", 0.9159, 0.7308, 0.7669], ["O", 0.411, 0.6648, 0.2012], ["O", 0.1394, 0.2526, 0.3676], ["O", 0.6776, 0.3474, 0.757], ["O", 0.798, 0.7707, 0.9716], ["O", 0.3531, 0.4059, 0.2253], ["Zr", 0.2823, 0.7342, 0.3188], ["Zr", 0.7513, 0.3323, 0.0999], ["Zr", 0.6077, 0.7378, 0.9449], ["Ca", 0.771, 0.1121, 0.6804], ["O", 0.8698, 0.416, 0.9827], ["O", 0.4322, 0.6314, 0.4211], ["O", 0.648, 0.0875, 0.4878], ["Zr", 0.9573, 0.8761, 0.8762], ["O", 0.3737, 0.1357, 0.2044], ["Zr", 0.7696, 0.0438, 0.0279], ["Zr", 0.9964, 0.2382, 0.2353], ["O", 0.678, 0.206, 0.9685], ["O", 0.2943, 0.3328, 0.5775], ["O", 0.0784, 0.3876, 0.1468], ["O", 0.055, 0.8066, 0.5544], ["O", 0.2476, 0.0956, 0.6914], ["O", 0.1649, 0.3775, 0.8419], ["O", 0.965, 0.8507, 0.2833], ["Zr", 0.5717, 0.4985, 0.7708], ["Ca", 0.2462, 0.4359, 0.4046], ["O", 0.8866, 0.1874, 0.0839], ["O", 0.5534, 0.0999, 0.7391], ["O", 0.9278, 0.9277, 0.0649], ["Ca", 0.4798, 0.9621, 0.1123], ["O", 0.0712, 0.9542, 0.7522], ["O", 0.1432, 0.5015, 0.5827], ["O", 0.7484, 0.7243, 0.3379], ["O", 0.2018, 0.6417, 0.7687], ["Ca", 0.7685, 0.734, 0.5749], ["Zr", 0.733, 0.2163, 0.3799], ["O", 0.6079, 0.9416, 0.9421], ["O", 0.4451, 0.3178, 0.0234], ["O", 0.8001, 0.2965, 0.5269], ["O", 0.913, 0.62, 0.1275], ["O", 0.6293, 0.7058, 0.1301], ["Zr", 0.5682, 0.711, 0.3133], ["O", 0.4386, 0.3517, 0.7754], ["Zr", 0.4366, 0.5212, 0.0931], ["O", 0.4205, 0.562, 0.6736], ["Zr", 0.0915, 0.9123, 0.1546], ["O", 0.7087, 0.9397, 0.1646], ["O", 0.6549, 0.1889, 0.2015], ["O", 0.1436, 0.904, 0.9699], ["O", 0.8386, 0.0114, 0.8565], ["O", 0.7058, 0.5862, 0.8723], ["Zr", 0.2437, 0.7312, 0.9298], ["Zr", 0.0952, 0.5773, 0.1375], ["Zr", 0.5177, 0.9694, 0.462], ["Zr", 0.2057, 0.9204, 0.6156], ["O", 0.2225, 0.9155, 0.2997], ["Ca", 0.4698, 0.2377, 0.5819], ["O", 0.5862, 0.7926, 0.4969], ["O", 0.1134, 0.0945, 0.1862], ["O", 0.8382, 0.3375, 0.2654], ["O", 0.5527, 0.7709, 0.7582], ["Zr", 0.4722, 0.9379, 0.8046], ["O", 0.5564, 0.2986, 0.3959], ["Zr", 0.9594, 0.9468, 0.4453], ["O", 0.6705, 0.5507, 0.6246]]}, "structure_after_r2scan": {"lattice_angstrom": [[10.993, -0.022, 0.002], [-0.022, 10.816, -0.052], [0.002, -0.052, 11.097]], "sites_fractional": [["O", 0.4767, 0.8667, 0.3011], ["Zr", 0.5199, 0.2277, 0.8795], ["O", 0.1611, 0.6011, 0.3057], ["O", 0.2865, 0.7844, 0.5019], ["Zr", 0.8132, 0.7843, 0.1734], ["Zr", 0.0396, 0.6383, 0.6493], ["O", 0.5972, 0.435, 0.1587], ["Zr", 0.269, 0.455, 0.7117], ["O", 0.2524, 0.5552, 0.02], ["O", 0.9488, 0.4927, 0.7817], ["Zr", 0.8149, 0.428, 0.6532], ["O", 0.3848, 0.085, 0.9182], ["O", 0.0532, 0.6876, 0.9579], ["O", 0.8344, 0.937, 0.5595], ["O", 0.3835, 0.0904, 0.4499], ["Zr", 0.4416, 0.7199, 0.5835], ["Zr", 0.8819, 0.6031, 0.9259], ["Zr", 0.9971, 0.3155, 0.8777], ["O", 0.1941, 0.7557, 0.1373], ["Zr", 0.207, 0.0534, 0.8536], ["O", 0.9358, 0.2521, 0.7248], ["O", 0.4896, 0.5791, 0.9284], ["Zr", 0.4936, 0.2861, 0.2391], ["Ca", 0.2456, 0.2659, 0.0735], ["O", 0.2926, 0.8726, 0.7834], ["O", 0.1027, 0.1717, 0.9398], ["O", 0.9027, 0.1151, 0.3599], ["O", 0.8964, 0.5695, 0.5615], ["O", 0.4168, 0.8133, 0.9694], ["Zr", 0.2422, 0.1013, 0.3374], ["O", 0.4336, 0.92, 0.6139], ["O", 0.1181, 0.0388, 0.4895], ["Ca", 0.1112, 0.2353, 0.5871], ["O", 0.9128, 0.7331, 0.7667], ["O", 0.4124, 0.6556, 0.1977], ["O", 0.1381, 0.2582, 0.3687], ["O", 0.6727, 0.3457, 0.7656], ["O", 0.7984, 0.7742, 0.9725], ["O", 0.3482, 0.401, 0.2261], ["Zr", 0.2866, 0.7368, 0.3117], ["Zr", 0.7515, 0.3365, 0.1055], ["Zr", 0.6091, 0.7388, 0.9456], ["Ca", 0.772, 0.1082, 0.6805], ["O", 0.8682, 0.4162, 0.9846], ["O", 0.4271, 0.6241, 0.4181], ["O", 0.6477, 0.0841, 0.4855], ["Zr", 0.9596, 0.8773, 0.8763], ["O", 0.3739, 0.1385, 0.2065], ["Zr", 0.7705, 0.0449, 0.0265], ["Zr", 0.9947, 0.2432, 0.2391], ["O", 0.6737, 0.2093, 0.9787], ["O", 0.2975, 0.3344, 0.5736], ["O", 0.0801, 0.385, 0.1408], ["O", 0.0568, 0.804, 0.5526], ["O", 0.2463, 0.0992, 0.6856], ["O", 0.1629, 0.3679, 0.828], ["O", 0.9668, 0.8538, 0.2791], ["Zr", 0.5684, 0.5022, 0.7696], ["Ca", 0.2501, 0.4439, 0.407], ["O", 0.8847, 0.1899, 0.0899], ["O", 0.5567, 0.1002, 0.7434], ["O", 0.9312, 0.9311, 0.063], ["Ca", 0.4835, 0.9612, 0.1138], ["O", 0.0727, 0.9521, 0.7502], ["O", 0.1367, 0.4943, 0.5848], ["O", 0.7489, 0.7206, 0.3325], ["O", 0.1992, 0.6414, 0.7674], ["Ca", 0.7653, 0.7327, 0.5831], ["Zr", 0.7357, 0.216, 0.3837], ["O", 0.6091, 0.9424, 0.9439], ["O", 0.438, 0.32, 0.0219], ["O", 0.7988, 0.292, 0.5346], ["O", 0.9143, 0.6204, 0.1255], ["O", 0.6297, 0.7129, 0.1285], ["Zr", 0.5692, 0.6988, 0.3088], ["O", 0.4362, 0.3533, 0.7739], ["Zr", 0.4246, 0.5103, 0.0833], ["O", 0.4183, 0.5659, 0.6745], ["Zr", 0.0935, 0.9167, 0.1506], ["O", 0.7126, 0.9452, 0.1654], ["O", 0.655, 0.1928, 0.2096], ["O", 0.1489, 0.9086, 0.9681], ["O", 0.84, 0.0137, 0.8567], ["O", 0.7067, 0.5868, 0.87], ["Zr", 0.2433, 0.7347, 0.9268], ["Zr", 0.0962, 0.5774, 0.1342], ["Zr", 0.5185, 0.9645, 0.4577], ["Zr", 0.2046, 0.9211, 0.6128], ["O", 0.2205, 0.9189, 0.2976], ["Ca", 0.4687, 0.2342, 0.5845], ["O", 0.5873, 0.7859, 0.491], ["O", 0.12, 0.1032, 0.1832], ["O", 0.8385, 0.3431, 0.2711], ["O", 0.5568, 0.77, 0.7568], ["Zr", 0.4745, 0.9368, 0.8038], ["O", 0.5591, 0.3032, 0.4032], ["Zr", 0.9609, 0.9432, 0.4438], ["O", 0.6685, 0.5453, 0.6254]]}, "run_times": ["r²SCAN and HSE06 on the channel's crystal in our DFT code (8 atoms): 8 s on 16 vCPUs (Intel Xeon).", "melt, quench and vibrations of the glass with PET-MAD, 6 runs (98 atoms): 1,842 to 2,009 s each on 4 vCPUs (AMD EPYC).", "r²SCAN relaxation of the glass in our DFT code, 6 runs (98 atoms): 168 to 707 s each on 16 vCPUs (AMD EPYC, Intel Xeon).", "levels of the glass in our DFT code, once with HSE06 and twice with dielectric-dependent PBE0, 6 runs (98 atoms): 200 to 255 s each on 16 vCPUs (AMD EPYC).", "melt and quench of the insulator on the channel with PET-MAD, 10 runs (278 atoms): 494 to 1,716 s each on 16 vCPUs (AMD EPYC, Intel Xeon).", "r²SCAN relaxation of the stack in our DFT code, 10 runs (374 atoms): 199 to 509 s each on 16 vCPUs (Intel Xeon)."]}